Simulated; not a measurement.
{"formula": "MnHfO3", "space_group": "R-3", "property": "magnetic ground state among collinear orders", "method": {"name": "r²SCAN+U (U = 1.7 eV on Mn)", "program": "dft", "known_error": "On oxides and halides with a U in our tests, it told rightly whether a magnet has a net moment or is an antiferromagnet in 158 of 184, missed measured ordered moments by 0.3 μB on average, and gave an order to 10 of 11 that really have none. Its competing phases and elements may have used one too. Put on one zero, their energies agreed within 0.13 meV per atom in nine of ten, but about one magnetic run in fifty ended in another state."}, "notes": ["The moments are spins alone, and a site's is that within a sphere whose radius is about 0.4 of its atom's shortest bond.", "The values with spin–orbit coupling rest on a further run, with no atom moved and the spins started along c. All the others leave it out.", "In our tests on oxides of divalent Mn or Ni, the gap in r²SCAN with a U was mostly too narrow, by up to 1.8 eV."], "caution": "Some of these results are doubtful; see the notes after them.", "structure": {"cell": {"a": 5.407, "c": 14.462}, "sites": [["Mn", "6c", 0, 0, 0.1393], ["Hf", "6c", 0, 0, 0.3527], ["O", "18f", 0.0168, 0.308, 0.2539]], "relaxed_in": "r²SCAN+U (U = 1.7 eV on Mn)", "starting_structure": "a calculated one from the Open Quantum Materials Database"}, "values": {"magnetic_order": "antiferromagnetic", "kind_of_order_is_decided_in_this_method": true, "net_moment_μB_per_formula_unit": 0.0, "site_moments_μB": {"Mn": [4.23, -4.23]}, "with_spin_orbit": {"sizes_of_spin_moments_μB": {"Mn": 4.23}}, "without_it_on_the_same_k_points": {"sizes_of_spin_moments_μB": {"Mn": 4.23}}, "list_of_orders": [{"order": "the ground state's order (spins opposed in all of the Mn–Mn pairs at 3.23 Å and all at 4.01 Å)", "energy_meV_per_magnetic_atom": -11.3}, {"order": "spins opposed in all of the Mn–Mn pairs at 3.23 Å and none at 4.01 Å", "energy_meV_per_magnetic_atom": -10.7}, {"order": "spins opposed in 2/3 of the Mn–Mn pairs at 3.23 Å and none at 4.01 Å", "energy_meV_per_magnetic_atom": -9.3}, {"order": "spins opposed in 2/3 of the Mn–Mn pairs at 3.23 Å and all at 4.01 Å", "energy_meV_per_magnetic_atom": -8.5}, {"order": "parallel spins", "energy_meV_per_magnetic_atom": 0}]}, "ground_state": {"method": "r²SCAN+U", "program": "dft", "energy_above_hull_meV_per_atom": 31}, "notes_on_the_results": {"notes": ["By their coarse meshes of k-points, the list's energies can be several meV off.", "Spins are opposed in all of the Mn–Mn pairs at 3.22 Å and in all at 4.03 Å. The spins form alternating (012) layers, 1.7 to 2.2 Å apart.", "This is the lowest state found from eight collinear starts. The list's distances and energies, per Mn, are from rougher runs with fewer k-points, on the structure relaxed from parallel spins. With the two compared states relaxed and with the full k-points, this state lies 11.5 meV per Mn below parallel spins. The list leaves out further states, from −6.2 up."]}}